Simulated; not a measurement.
{"material": "Ag(111) on WSi₂(110) (molybdenum disilicide structure)", "family": "metal films on silicides and a germanide", "design": {"metal": "Ag(111)", "substrate": "WSi2(110)"}, "interface": "Ag(111) on WSi₂(110) (molybdenum disilicide structure)", "metal_structure": "fcc", "model": "A clean film on a clean face, at 0 K. It is strained to a common cell with at least six of its atoms to a layer, and never to a smaller one or a multiple of that, even where the two lattices match, so it usually meets the face at many different sites. The work of adhesion is the work to part them, or twice the metal's surface energy if that is less. The contact angle follows from it by the Young–Dupré equation.", "method": "r²SCAN+rVV10 with PAW at 450 eV, in the DFT code. The learned potential PET-MAD searched for the face's reconstruction and the film's placing, and DFT relaxed the lowest that it found, with the ceramic's lower half held and the film's outer layers rigid. There is no dipole correction. Each material's crystal and surface energy, and an insulator's band edges, were calculated once beforehand, and aren't among this design's timed runs.", "check_against_measurements": {"summary": "No measurement of wetting was found for these crystals, so the values are unchecked. On insulating oxides and halides, the same method's changes were 0.73 J/m² off, against 0.84 for predicting none.", "properties": {}}, "known_limit": "The work to part is the strained film's, while the metal's surface energy is the unstrained one. The contact angle, the cap on the work of adhesion and any interface energy therefore mix the two, and may be biased where the strain changes the film's area by over 5%, as it does in this cell. The size of that bias wasn't calculated.", "work_of_adhesion_J_per_m2": 2.2, "work_to_part_J_per_m2": 2.2, "work_to_part_before_sides_relax_J_per_m2": 2.29, "work_to_part_by_PET_MAD_J_per_m2": 1.94, "given_back_as_sides_relax_J_per_m2": {"film": 0.03, "ceramic": 0.06}, "contact_angle_degrees": 39, "metal_surface_energy_J_per_m2": 1.24, "ceramic_surface_energy_mean_of_both_faces_J_per_m2": 2.69, "first_layer_above_highest_ceramic_atom_angstrom": 2.37, "first_layer_to_nearest_ceramic_atom": {"Ag–W": {"least_angstrom": 2.76, "mean_angstrom": 3.04, "film_atoms": 7, "film_atoms_near_the_least": 4, "near_means_within_angstrom": 0.35}, "Ag–Si": {"least_angstrom": 2.55, "mean_angstrom": 2.74, "film_atoms": 7, "film_atoms_near_the_least": 5, "near_means_within_angstrom": 0.35}}, "in_the_top_angstrom_of_a_cell_of_the_bare_face": "2 Si and 1 W", "area_angstrom2": 53.0, "film_principal_strains": [0.0298, 0.0224], "angle_as_laid_between_film_shortest_in_plane_bond_and_face_shortest_repeat_degrees": 10.8, "k_mesh": [4, 4, 1], "crystals": ["WSi₂ is indexed in I4/mmm, with a = 3.205 Å, c = 7.796 Å, as DFT relaxed it. It started from the Crystallography Open Database's entry 1532195, which PET-MAD relaxed first."], "structure_relaxed_by_PET_MAD": {"cell_angstrom": [[6.739, 3.919, 0.0], [-0.049, 7.838, 0.0], [0.0, 0.0, 27.373]], "elements": ["W", "W", "W", "Si", "Si", "Si", "Si", "Si", "Si", "W", "W", "W", "Si", "Si", "Si", "Si", "Si", "Si", "W", "W", "W", "Si", "Si", "Si", "Si", "Si", "Si", "W", "W", "W", "Si", "Si", "Si", "Si", "Si", "Si", "Ag", "Ag", "Ag", "Ag", "Ag", "Ag", "Ag", "Ag", "Ag", "Ag", "Ag", "Ag", "Ag", "Ag", "Ag", "Ag", "Ag", "Ag", "Ag", "Ag", "Ag", "Ag", "Ag", "Ag", "Ag", "Ag", "Ag", "Ag"], "positions_angstrom": [[3.321, 9.796, 5.678], [5.6, 5.877, 5.678], [1.091, 5.877, 5.678], [5.602, 11.122, 5.501], [1.142, 3.285, 5.501], [3.372, 7.204, 5.501], [1.039, 8.469, 5.5], [3.318, 4.55, 5.5], [5.548, 8.469, 5.5], [0.0, 0.0, 7.82], [2.23, 3.919, 7.82], [4.46, 7.838, 7.82], [2.256, 1.312, 7.82], [4.486, 5.231, 7.82], [-0.023, 5.231, 7.82], [4.483, 2.607, 7.82], [6.713, 6.526, 7.82], [2.204, 6.526, 7.82], [3.368, 1.954, 10.053], [5.6, 5.878, 10.047], [1.09, 5.882, 10.053], [5.626, 3.265, 10.084], [1.118, 3.268, 10.067], [3.343, 7.191, 10.092], [1.117, 0.642, 10.097], [3.341, 4.564, 10.069], [5.574, 8.486, 10.086], [-0.066, 7.821, 12.293], [2.23, 3.918, 12.25], [4.474, 7.845, 12.285], [2.2, 9.141, 12.394], [4.461, 5.246, 12.282], [-0.005, 5.201, 12.35], [4.411, 10.468, 12.341], [6.739, 6.513, 12.289], [2.212, 6.531, 12.386], [8.328, 9.249, 14.785], [6.352, 6.983, 14.798], [11.25, 8.641, 14.805], [9.317, 6.434, 14.822], [7.347, 12.049, 14.977], [12.193, 13.701, 14.73], [10.25, 11.5, 14.941], [9.92, 9.766, 17.177], [8.009, 7.541, 17.138], [6.07, 5.334, 17.206], [10.932, 6.985, 17.164], [8.958, 12.604, 17.224], [7.038, 10.32, 17.183], [11.876, 12.052, 17.182], [11.544, 10.345, 19.52], [9.626, 8.106, 19.52], [7.707, 5.867, 19.52], [5.789, 3.628, 19.52], [10.561, 13.144, 19.52], [8.642, 10.905, 19.52], [6.724, 8.666, 19.52], [8.33, 9.226, 21.873], [6.412, 6.986, 21.873], [11.232, 8.666, 21.873], [9.314, 6.427, 21.873], [7.347, 12.025, 21.873], [12.167, 13.704, 21.873], [10.249, 11.465, 21.873]]}, "structure_relaxed_by_DFT": {"cell_angstrom": [[6.739, 3.919, 0.0], [-0.049, 7.838, 0.0], [0.0, 0.0, 27.373]], "elements": ["W", "W", "W", "Si", "Si", "Si", "Si", "Si", "Si", "W", "W", "W", "Si", "Si", "Si", "Si", "Si", "Si", "W", "W", "W", "Si", "Si", "Si", "Si", "Si", "Si", "W", "W", "W", "Si", "Si", "Si", "Si", "Si", "Si", "Ag", "Ag", "Ag", "Ag", "Ag", "Ag", "Ag", "Ag", "Ag", "Ag", "Ag", "Ag", "Ag", "Ag", "Ag", "Ag", "Ag", "Ag", "Ag", "Ag", "Ag", "Ag", "Ag", "Ag", "Ag", "Ag", "Ag", "Ag"], "positions_angstrom": [[3.321, 9.796, 5.678], [5.6, 5.877, 5.678], [1.091, 5.877, 5.678], [5.602, 11.122, 5.501], [1.142, 3.285, 5.501], [3.372, 7.204, 5.501], [1.039, 8.469, 5.5], [3.318, 4.55, 5.5], [5.548, 8.469, 5.5], [0.0, 0.0, 7.82], [2.23, 3.919, 7.82], [4.46, 7.838, 7.82], [2.256, 1.312, 7.82], [4.486, 5.231, 7.82], [-0.023, 5.231, 7.82], [4.483, 2.607, 7.82], [6.713, 6.526, 7.82], [2.204, 6.526, 7.82], [3.369, 1.954, 10.072], [5.602, 5.88, 10.06], [1.091, 5.883, 10.072], [5.621, 3.264, 10.1], [1.117, 3.269, 10.082], [3.341, 7.193, 10.106], [1.12, 0.646, 10.11], [3.346, 4.569, 10.08], [5.581, 8.494, 10.101], [-0.072, 7.834, 12.294], [2.236, 3.922, 12.255], [4.483, 7.839, 12.287], [2.208, 9.136, 12.437], [4.461, 5.259, 12.295], [0.011, 5.198, 12.39], [4.397, 10.475, 12.368], [6.74, 6.51, 12.309], [2.206, 6.537, 12.428], [8.295, 9.235, 14.746], [6.312, 6.977, 14.784], [11.244, 8.634, 14.784], [9.307, 6.441, 14.789], [7.338, 12.052, 14.954], [12.17, 13.694, 14.68], [10.202, 11.493, 14.905], [9.901, 9.764, 17.1], [7.992, 7.538, 17.062], [6.053, 5.333, 17.138], [10.927, 6.983, 17.092], [8.948, 12.614, 17.155], [7.019, 10.315, 17.105], [11.858, 12.052, 17.095], [11.557, 10.344, 19.392], [9.638, 8.105, 19.392], [7.72, 5.865, 19.392], [5.801, 3.626, 19.392], [10.573, 13.143, 19.392], [8.655, 10.904, 19.392], [6.736, 8.664, 19.392], [8.343, 9.224, 21.745], [6.425, 6.985, 21.745], [11.245, 8.664, 21.745], [9.327, 6.425, 21.745], [7.36, 12.023, 21.745], [12.18, 13.703, 21.745], [10.262, 11.464, 21.745]]}, "run_times": ["search of a film's placings with PET-MAD (64 atoms): 40 s on 16 vCPUs (AMD EPYC).", "r²SCAN+rVV10 relaxation of a slab, 5 runs (28 to 64 atoms): 46 to 107 s each on 16 vCPUs (AMD EPYC)."]}